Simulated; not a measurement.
{"formula": "BaInSb", "space_group": "Pnma", "property": "relaxed structure and formation energy", "method": {"name": "r²SCAN+rVV10", "program": "dft", "known_error": "On compounds with a large volume per atom in our tests, it missed measured formation enthalpies by 0.06 eV per atom and volumes by 1.7% on average. Its competing phases and elements may have used any of our builds. Put on one zero, their energies agreed within 0.13 meV per atom in nine of ten, but about one magnetic run in fifty ended in another state."}, "notes": ["A learned potential took the relaxation's first steps, and DFT finished it. No distortion of lower symmetry was looked for, except any that an order of spins or orbitals brings, so the crystal may be unstable against one.", "The values with spin–orbit coupling rest on a further run, with no atom moved. All the others leave it out.", "The hull is built from a list of measured and predicted phases of these elements, in the same method. Most of those were relaxed by a learned potential and then loosely by DFT, which in a few left the potential's cell as it was.", "The states at the Fermi level are averaged over about 0.1 eV.", "The formation energy is relative to bcc Ba, fcc In and rhombohedral Sb.", "Our list of phases has no other structure of this formula, so none was compared."], "structure": {"cell": {"a": 8.325, "b": 5.221, "c": 9.977}, "sites": [["Ba", "4c", 0.1358, 0.25, 0.1675], ["In", "4c", 0.4923, 0.25, 0.9318], ["Sb", "4c", 0.1539, 0.25, 0.8255]], "relaxed_in": "r²SCAN+rVV10", "before_relaxation": {"source": "a calculated one from the Alexandria database", "space_group": "Pnma", "cell": {"a": 8.492, "b": 5.251, "c": 10.218}, "sites": [["Ba", "4c", 0.1354, 0.25, 0.1643], ["In", "4c", 0.4892, 0.25, 0.9295], ["Sb", "4c", 0.1544, 0.25, 0.8239]]}}, "values": {"formation_energy_eV_per_atom": -0.916, "energy_above_hull_meV_per_atom": 0, "cohesive_energy_eV_per_atom": 3.47, "band_gap_eV": 0.0, "states_at_fermi_level_per_eV_per_atom": 0.08, "unenhanced_sommerfeld_coefficient_mJ_per_K2_per_mol_of_atoms": 0.19, "density_g_per_cm3": 5.73, "volume_Å3_per_atom": 36.14, "magnetic_order": "none", "formation_energy_with_spin_orbit_eV_per_atom": -0.92, "band_gap_with_spin_orbit_eV": 0.0, "states_at_fermi_level_with_spin_orbit_per_eV_per_atom": 0.08, "dimensions_of_bonding": 3, "is_polar": false, "nearest_neighbours_Å": {"In–Sb": 2.9, "Ba–Sb": 3.42}, "neighbours": {"Ba": "5 Sb (1 at 3.42, 2 at 3.52 and 2 at 3.55 Å) and 6 In (1 at 3.79, 2 at 3.86 and 3 at 4.17 Å)", "In": "2 Sb at 2.90 and 3.01 Å, 2 In at 2.95 Å and 6 Ba (1 at 3.79, 2 at 3.86 and 3 at 4.17 Å)", "Sb": "2 In at 2.90 and 3.01 Å (138° apart) and 5 Ba (1 at 3.42, 2 at 3.52 and 2 at 3.55 Å)"}, "lowest_mixture_of_other_formulas": [{"formula": "Ba5In4Sb6", "space_group": "Pmmn", "share_of_atoms": 0.556, "formation_energy_eV_per_atom": -0.953, "structure_is_from": "the Materials Project"}, {"formula": "Ba3InSb3", "space_group": "Pnma", "share_of_atoms": 0.259, "formation_energy_eV_per_atom": -1.121, "structure_is_by_analogy": true}, {"formula": "BaIn4", "space_group": "I4/mmm", "share_of_atoms": 0.185, "formation_energy_eV_per_atom": -0.516, "structure_is_from": "the Materials Project"}], "energy_above_that_mixture_meV_per_atom": 0}, "notes_on_the_results": {"notes": ["The relaxed crystal is itself among the listed phases, one from Alexandria.", "No moments survive from a start with parallel spins.", "It has no gap, as the valence and conduction bands overlap, by at least 0.22 eV.", "With spin–orbit coupling it has no gap, as the valence and conduction bands overlap by at least 0.20 eV. Without it there is none, as they overlap by at least 0.22 eV. The two overlaps come from different k-points, so a change in them needn't all be the coupling's."]}, "run_times": {"relaxation_and_ground_state": ["The learned potential PET-MAD, first guess at the structure, which DFT may not use (12 atoms): 15 s on 4 vCPUs (AMD EPYC).", "r²SCAN+rVV10 single point, 2 runs (12 atoms): 8 s (90 k-points, light settings) and 11 s (24 k-points, spin-polarised) on 4 vCPUs (AMD EPYC 9R45).", "r²SCAN+rVV10 single point (12 atoms, 90 k-points, spin-polarised, light settings): 12 s on 16 vCPUs (Intel Xeon).", "r²SCAN+rVV10 relaxation (12 atoms, 90 k-points, 6 steps): 18 s on 16 vCPUs (AMD EPYC).", "r²SCAN+rVV10 relaxation (12 atoms, 224 k-points, 4 steps): 62 s on 4 vCPUs (Intel Xeon 6975P-C).", "r²SCAN+rVV10 single point with band energies, 3 runs (12 atoms, 108 k-points): from 50 s (bands at 35 k-points) to 91 s (bands at 116 k-points) on 4 vCPUs (Intel Xeon), summing to 3.2 min.", "r²SCAN+rVV10 single point with density of states (12 atoms, 54 k-points, 432-point k-mesh for the density of states): 2.1 min on 4 vCPUs (Intel Xeon Platinum 8259CL).", "r²SCAN+rVV10+SOC single point with density of states (12 atoms, 54 k-points, 432-point k-mesh for the density of states): 14 s on one H100 GPU.", "r²SCAN+rVV10+SOC single point with band energies (12 atoms, 54 k-points, bands at 15 k-points): 19 s on 16 vCPUs (AMD EPYC).", "Together these used 41 vCPU-minutes and 14 s of an H100."]}}